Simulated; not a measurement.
{"title": "On bare monoclinic HfO₂(-111), TaF₅ converts the oxide: one Hf atom leaves with F ligands, and the rest of the reagent stays", "sort": "conversion", "process": "A model of a step in thermal atomic layer etching. Materials and reagents are varied systematically, so this pair needn't be a known or workable etch.", "surface": "bare monoclinic HfO₂(-111). The reacting atom is one of the top Hf atoms, chosen for its low coordination. It starts with 6 O as neighbours.", "notation": "Each energy is that of its equation's right side less the left, so it's negative where energy is released. What isn't in square brackets is a gas.", "series": [{"series": "On oxides, TaF₅ converts the oxide: a metal atom leaves with F ligands, and the rest of the reagent stays", "what_changes": "the surface", "here": "bare monoclinic HfO₂(-111)"}, {"series": "On bare monoclinic HfO₂(-111), a reagent converts the oxide: one Hf atom leaves with F ligands, and the rest of the reagent stays", "what_changes": "the reagent", "here": "TaF₅"}], "method": {"slab": "The slab was cut from the bulk crystal, with 3 trilayers, of which the lowest is held. Its back is bare and relaxed. For this record DFT relaxed all but the 36 held atoms of the slab's 108 (Hf₃₆O₇₂), in a periodic cell of 11.87 by 12.09 Å at 114° (1.31 nm²) that is 27.5 Å high.", "dft": "Plane-wave PAW DFT in our DFT code, with a cutoff of 570 eV (around which the plane waves fade out), the Γ point alone, Gaussian smearing of 0.02 eV and a dipole correction. Each gas is one molecule in a box, at the same cutoff. Structures were converged on r²SCAN+rVV10's own forces, to 0.03 eV/Å unless a doubt says otherwise, by our optimiser, in which a learned potential only chooses the next point. Each energy is then a single point with a search for lower electronic states, magnetic ones included. The values in HSE06-D3(BJ), rev-vdW-DF2, RPBE and ωB97M-V are such single points on r²SCAN+rVV10's structures, and not those methods' own minima or saddles. RPBE has no dispersion term, so can put a state that dispersion binds, as it does a large adsorbed molecule, far too high.", "search": "Each changed surface was searched with the potential PET-MAD-S 1.6, learned from r²SCAN without spin, with D3(BJ) added, in 432 relaxations from random starts, short hot dynamics, ligands placed anew and hops of anions. Only forms in which every ligand is whole and bonded to some metal atom or the new centre, and no other metal atom has moved by over 1.6 Å, were counted. Those counts include a deeper search, from new starts and with more moves of anions, for the surface with 1 Ta in place of its Hf atom, and 1 F adsorbed. Molecules' shapes and spins were searched with the learned potential OrbMol-v2. DFT relaxed the lowest one or few of each, and its own lowest is given. A lower form may exist."}, "known_errors": ["This sort of step hasn't been checked against measurements on surfaces.", "A search with twice the effort and another seed led DFT to a form of one of the changed surfaces over 0.1 eV lower in 11 of 46 repeated cases (by up to 1.33 eV). Those repeats were made without any deeper search. On halides, slabs with 1.5 to 2.1 times the atoms changed 12 cases' energies by 0.076 eV on average (2.1% of their mean size), and by at most 0.22. VASP, on the same structures and where it found the same total moments, changed 26 cases' energies by 0.035 eV on average (1.3% of their mean size), and by at most 0.18. A finer k-mesh changed 24 cases' energies by 0.007 eV on average (0.2% of their mean size), and by at most 0.08.", "With two or more ligands on the atom, one search alone can miss a far lower form. ", "Molecules and crystals passed our check of the changes between like cases, against measured or tabulated enthalpies, which include the vibrations that these energies lack. r²SCAN+rVV10's mean errors, with their shares of the enthalpies' mean size, were 0.17 eV (5%) for 19 sublimations of halides, 0.10 eV (9%) for 13 gaseous dimers and adducts, 0.31 eV (33%) for 9 gas reactions that each exchange two to four F for Cl (half of it from InF₃ alone) and 0.33 eV (35%) for 4 reactions that form gaseous acetylacetonates. In the first two groups its values mostly lie above the enthalpies. On r²SCAN+rVV10's structures the four shares were 4, 8, 50 and 52% in HSE06-D3(BJ); 11, 10, 39 and 46% in rev-vdW-DF2; 43, 42, 41 and 53% in RPBE; 4, 5, 35 and 24% in ωB97M-V.", "Energies are electronic ones, extrapolated to no smearing, with no zero-point, thermal or entropy terms and no spin–orbit coupling. They hold for this slab and coverage, and the slab's size wasn't varied for this case.", "These are differences between minima. No barrier was calculated, nor any decomposition of the ligands, and each gas is the one written molecule, though some would condense or form larger ones.", "A conversion counts from the free reagent and the bare surface, so it includes the binding of all that stays. The merely adsorbed reagent may lie far lower, so a negative value doesn't show that the oxide is etched."], "values": [{"quantity": "energy of the conversion", "definition": "[the starting surface] + TaF₅ → [the surface with 1 Ta in place of its Hf atom, and 1 F adsorbed] + HfF₄", "eV": {"r²SCAN+rVV10": -0.62, "HSE06-D3(BJ)": -0.71, "rev-vdW-DF2": -0.67, "RPBE": -0.55, "ωB97M-V": -0.65}, "agreement": "The 4 methods with dispersion agree on the sign, and span 0.09 eV, or 15% of r²SCAN+rVV10's value. RPBE, without dispersion, has the same sign as r²SCAN+rVV10."}], "states": {"about": "All of these are r²SCAN+rVV10's, unless a key names another method. An atom's number is its place in the cell, and a bonded neighbour is any atom within about 1.3 times the sum of the covalent radii. A slab's gap and edges are those of the whole thin slab at its k-points, surface states and underside included, so they aren't the material's own. Where a molecule has no bound empty level, its LUMO is a state of its box. The dipole is the whole cell's, and is positive where its positive end is on top. Numbers differ from state to state. Positions are those of the reacting atom, its ligands and their bonded neighbours, or of the atoms around a vacancy, with the vacuum along +z.", "each": [{"state": "the starting surface", "formula": "Hf₃₆O₇₂", "bonded_neighbours_Å": {"Hf99": "O106 1.97, O75 1.99, O96 2.11, O78 2.24, O102 2.26, O105 2.26"}, "bonds_that_tie_it_to_the_surface_Å": {"Hf99": [1.97, 1.99, 2.11, 2.24, 2.26, 2.26]}, "bader_charges_e": {"Hf99": 2.69}, "gap_eV": {"r²SCAN+rVV10": 4.56, "HSE06-D3(BJ)": 5.67}, "band_edges_from_the_vacuum_eV": {"r²SCAN+rVV10": {"highest_filled": -6.86, "lowest_empty": -2.3}, "HSE06-D3(BJ)": {"highest_filled": -7.54, "lowest_empty": -1.87}}, "dipole_e_Å": 0.0, "positions_Å": "O75 -0.26 2.71 12.28; O78 -3.05 3.57 12.62; O96 0.09 5.15 13.83; Hf99 -1.19 3.47 13.87; O102 -2.40 1.60 14.22; O105 -2.34 5.36 14.33; O106 0.33 2.60 14.77"}, {"state": "TaF₅", "formula": "TaF₅", "bonded_neighbours_Å": {"Ta1": "F2 1.84, F5 1.84, F3 1.84, F6 1.88, F4 1.88"}, "bader_charges_e": {"Ta1": 3.21, "F6": -0.66}}, {"state": "the surface with 1 Ta in place of its Hf atom, and 1 F adsorbed", "formula": "Hf₃₅TaO₇₂F", "other_starts_relaxed_by_dft_lie_higher_by_eV": [0.02, 0.02, 0.17], "bonded_neighbours_Å": {"Ta108": "O105 1.86, O75 1.90, O96 1.97, O78 2.16, O104 2.16, O101 2.22"}, "bonds_that_tie_it_to_the_surface_Å": {"Ta108": [1.86, 1.9, 1.97, 2.16, 2.16, 2.22]}, "ligands'_bonds_to_metal_atoms_Å": ["F: F109–Hf88 1.93"], "bader_charges_e": {"Ta108": 2.98, "F109": -0.73}, "gap_eV": {"r²SCAN+rVV10": 4.05, "HSE06-D3(BJ)": 5.16}, "band_edges_from_the_vacuum_eV": {"r²SCAN+rVV10": {"highest_filled": -7.2, "lowest_empty": -3.15}, "HSE06-D3(BJ)": {"highest_filled": -7.9, "lowest_empty": -2.73}}, "dipole_e_Å": -0.25, "positions_Å": "O75 -0.32 2.70 12.28; O78 -2.96 3.56 12.59; Hf88 2.05 5.69 13.53; O96 0.01 5.08 13.57; O101 -2.34 1.68 14.20; O104 -2.29 5.27 14.31; O105 0.21 2.69 14.73; Ta108 -1.16 3.50 13.78; F109 1.89 5.97 15.43"}, {"state": "HfF₄", "formula": "HfF₄", "bonded_neighbours_Å": {"Hf1": "F5 1.89, F2 1.89, F4 1.89, F3 1.89"}, "bader_charges_e": {"Hf1": 2.78, "F2": -0.69, "F3": -0.69, "F4": -0.69, "F5": -0.69}, "homo_lumo_gap_eV": {"r²SCAN+rVV10": 9.38, "HSE06-D3(BJ)": 10.48}, "positions_Å": "Hf1 7.72 7.95 7.55; F2 6.52 6.53 7.22; F3 7.17 9.48 6.59; F4 7.73 8.34 9.40; F5 9.46 7.45 7.01"}]}, "run_times": ["r²SCAN+rVV10 relaxation in our DFT code, with the learned potential PET-MAD choosing the steps, 5 runs (108 to 109 atoms): 40 to 263 s each on 16 vCPUs (AMD EPYC, Intel Xeon).", "r²SCAN+rVV10 single point in our DFT code, with a search for lower electronic states, 5 runs (108 to 109 atoms): 88 to 421 s each on 16 vCPUs (AMD EPYC, Intel Xeon).", "search for low forms with the learned potential PET-MAD and D3(BJ), 3 runs (109 to 111 atoms): 1,664 to 2,231 s each on 16 vCPUs (AMD EPYC, Intel Xeon).", "search for low forms with the learned potential PET-MAD and D3(BJ), 2 runs (108 to 111 atoms): 1,807 to 2,414 s each on 32 vCPUs (AMD EPYC).", "rev-vdW-DF2 single point in our DFT code, with a search for lower electronic states, 2 runs (108 to 109 atoms): 42 to 148 s each on 16 vCPUs (AMD EPYC, Intel Xeon).", "RPBE single point in our DFT code, with a search for lower electronic states, 2 runs (108 to 109 atoms): 43 to 73 s each on 16 vCPUs (AMD EPYC).", "HSE06-D3(BJ) single point in our DFT code, with a search for lower electronic states (108 atoms): 19 s on one H200.", "ωB97M-V single point in our DFT code, with a search for lower electronic states (108 atoms): 45 s on one H200.", "search for a molecule's low forms with the learned potential OrbMol-v2, 2 runs (5 to 6 atoms): 13 to 16 s each on 8 vCPUs (AMD EPYC, Intel Xeon).", "r²SCAN+rVV10 relaxation of a molecule in our DFT code, with the learned potential OrbMol-v2 choosing the steps, 2 runs (5 to 6 atoms): 21 to 56 s each on 16 vCPUs (AMD EPYC, Intel Xeon).", "r²SCAN+rVV10 single point of a molecule in our DFT code, with a search for lower electronic states, 2 runs (5 to 6 atoms): 57 to 120 s each on 8 vCPUs (AMD EPYC, Intel Xeon).", "rev-vdW-DF2 single point of a molecule in our DFT code, with a search for lower electronic states, 2 runs (5 to 6 atoms): 22 s each on 8 vCPUs (AMD EPYC).", "RPBE single point of a molecule in our DFT code, with a search for lower electronic states, 2 runs (5 to 6 atoms): 11 to 13 s each on 8 vCPUs (AMD EPYC).", "HSE06-D3(BJ) single point of a molecule in our DFT code, with a search for lower electronic states (6 atoms): 132 s on 16 vCPUs (Intel Xeon).", "ωB97M-V single point of a molecule in our DFT code, with a search for lower electronic states (6 atoms): 57 s on 16 vCPUs (AMD EPYC).", "HSE06-D3(BJ) single point in our DFT code, with a search for lower electronic states (109 atoms): 1,571 s on 16 vCPUs (Intel Xeon).", "ωB97M-V single point in our DFT code, with a search for lower electronic states (109 atoms): 3,225 s on 16 vCPUs (Intel Xeon 6975P-C).", "HSE06-D3(BJ) single point of a molecule in our DFT code, with a search for lower electronic states (5 atoms): 11 s on one H200.", "ωB97M-V single point of a molecule in our DFT code, with a search for lower electronic states (5 atoms): 17 s on one H100."]}